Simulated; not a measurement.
{"material": "amorphous SiO₂/largely crystalline HfO₂ with an oxide layer of 75% Na and 25% Sn", "family": "dipole layers between amorphous silica and largely crystalline hafnia", "design": {"dopant": "Sn", "codopant": "Na", "share": 75}, "added_cations_1e14_per_cm2": {"Na": 5.44, "Sn": 1.81}, "method": "Learned potentials made this structure. NEP89 quenched the two films, and PET-MAD relaxed them, and then, with every mass set to 25 u, melted the middle of the stack at 5000 K, held it at 3200 K for 4.5 ps, cooled it to 1400 K in 9 ps and then to 100 K, and relaxed it. r²SCAN at 500 eV (PAW, Γ point, dipole correction) then relaxed it for up to 12 steps, towards 0.12 eV/Å. Atoms tagged 0 stayed where the potentials put them, and those tagged 2 moved as one body. The undoped stacks' and crystalline oxides' values were calculated beforehand in the DFT code, with the same PAW files. A threshold shift is the vacuum step of a blank, which is the same stack with a layer of HfO₂, less this stack's.", "check_against_measurements": "This method missed its check: for six elements, differences between mean shifts were 0.32 V off, where 0.25 was allowed and predicting no change gives 0.44. That supports a large change's direction, and not its size. The other quantities are unchecked. No measured shift was compared for Na. No measured shift was compared for Sn.", "limits": "There is no silicon channel, gate metal or fixed charge, and the layer was put at the interface by hand. The potentials have no explicit long-range electrostatics. PET-MAD's energies favour large dipoles more than r²SCAN's do, so it probably exaggerates differences between layers. The slab's free faces can set its gap. The melt's height is fixed by an assumed volume for each oxide, which the added thickness mostly repeats.", "note": "This is one small glass. Its step scatters from glass to glass by 0.6 to 1.2 V, depending on the layer, so only the mean of many is a prediction. A state's shares are as the DFT code divides it among the atoms, and another division would give other shares.", "zero_of_the_shifts": "The blank only adds HfO₂ to HfO₂, which should shift nothing, yet its vacuum step lies 0.26 ± 0.05 V from that of the stack with no layer, for an unknown cause. So the zero of these shifts is unsure by about that much, and those from the blank were mostly more negative than the measured ones.", "threshold_shift_of_all_cells_V": {"mean": -1.238, "standard_error": 0.077, "cells": 121, "mean_from_the_stack_with_no_layer": -0.966}, "r2SCAN": {"vacuum_step_hafnia_less_silica_eV": 0.294, "slab_gap_eV": 3.01, "highest_filled_state_shares": {"O": 0.94, "Si": 0.0, "Hf": 0.05, "Na": 0.01, "Sn": 0.0}, "lowest_empty_state_shares": {"O": 0.59, "Si": 0.18, "Hf": 0.02, "Na": 0.08, "Sn": 0.12}, "threshold_shift_V": -1.384, "largest_force_left_eV_per_angstrom": 0.107, "dopants": {"Na": {"effective_coordination_number": 3.86, "oxygen_bond_angstrom": 2.387, "share_of_its_oxygens_on_Si": 0.38, "share_of_its_oxygens_on_Hf": 0.71}, "Sn": {"effective_coordination_number": 4.92, "oxygen_bond_angstrom": 2.019, "share_of_its_oxygens_on_Si": 0.3, "share_of_its_oxygens_on_Hf": 0.7}}, "Si_O_Si_bridges": 45, "oxygens_on_one_Si": 6, "O_O_bonds": 0}, "structure_from_the_learned_potentials": {"cell_angstrom": [10.5, 10.5, 29.0], "elements": "O O O Si O O Si Si O O O O O O Si O O Si Si O O O Si O O Si Si Si Si O O O Si Si O O O O O O O O O Si O Si O O O O O O Si Si Si O Si O Si O Si O O Si O Si Si O O O O O O O Hf Hf O O O Hf O O O Hf O Hf Hf O O O O Hf O Hf O O Hf O Hf O Hf O O Hf O Hf O O O O O O Hf O O O O Hf Hf Hf O O O O O Hf O Hf O O O Hf Hf Hf O O Hf O Hf O O O O O O O O O O Na Sn O Na Na Sn Na Na Na O", "tags": "010101000100110001111001111100000010100001110011001100111000000011110011212111122111122221111111211112222122122221112211222111121211211221221121111111111111111", "positions_angstrom": [[1.491, 1.993, 8.967], [2.605, 3.856, 10.534], [9.067, 2.102, 5.461], [4.884, 9.031, 11.86], [9.126, 8.83, 7.619], [5.226, 4.052, 11.499], [10.117, 4.784, 8.343], [3.852, 3.66, 6.63], [1.049, 8.034, 7.686], [4.823, 8.75, 10.281], [8.272, 7.332, 5.618], [5.706, 0.946, 8.188], [7.501, 1.863, 10.136], [0.278, 10.136, 9.204], [5.2, 6.271, 7.245], [8.322, 10.027, 5.424], [3.523, 3.583, 8.19], [0.794, 0.917, 9.993], [3.719, 3.937, 11.79], [8.384, 4.511, 14.235], [6.467, 9.119, 12.207], [2.605, 4.09, 5.718], [10.39, 8.672, 8.621], [1.79, 0.598, 11.255], [0.147, 3.778, 13.172], [8.601, 1.498, 11.285], [7.65, 9.203, 11.06], [9.199, 3.222, 13.701], [1.323, 4.971, 6.092], [8.034, 4.657, 5.815], [4.728, 7.453, 6.239], [4.507, 6.543, 8.692], [7.152, 0.854, 8.939], [3.943, 8.838, 6.535], [2.806, 7.224, 10.524], [4.949, 4.838, 6.54], [9.767, 5.158, 9.898], [9.481, 3.463, 7.639], [6.614, 1.457, 5.742], [8.233, 0.871, 7.72], [0.058, 4.29, 5.353], [7.225, 9.857, 9.639], [3.267, 2.466, 12.568], [3.837, 7.844, 9.372], [1.112, 4.947, 7.72], [1.286, 8.006, 6.073], [8.151, 7.643, 10.866], [3.837, 1.635, 10.119], [4.82, 10.1, 6.108], [6.773, 6.34, 7.506], [8.358, 2.634, 12.394], [10.426, 7.707, 9.902], [9.26, 3.594, 6.022], [5.319, 1.043, 6.598], [2.897, 2.752, 9.373], [1.682, 7.211, 13.071], [3.306, 1.142, 11.587], [9.29, 6.03, 7.704], [9.034, 8.709, 5.994], [0.013, 8.662, 5.345], [8.076, 6.075, 6.622], [2.578, 8.879, 5.684], [1.52, 6.485, 5.596], [8.101, 0.973, 6.097], [4.225, 7.783, 12.658], [2.943, 6.876, 12.15], [9.523, 6.677, 10.735], [9.824, 6.142, 12.173], [3.565, 8.89, 8.114], [4.25, 2.17, 6.202], [4.17, 10.444, 12.232], [10.072, 1.771, 10.642], [6.865, 5.442, 22.949], [10.06, 5.706, 17.28], [4.153, 5.679, 23.049], [3.699, 9.058, 19.031], [10.279, 2.182, 17.306], [2.136, 0.855, 19.554], [9.947, 6.886, 14.917], [4.27, 1.776, 23.088], [8.177, 0.328, 23.091], [2.316, 2.202, 17.226], [7.585, 3.967, 19.781], [8.701, 9.052, 19.081], [4.672, 7.283, 19.018], [6.934, 7.37, 22.262], [1.371, 3.635, 21.479], [5.231, 7.392, 23.482], [10.451, 3.56, 23.068], [6.987, 10.159, 19.429], [8.159, 9.612, 17.213], [0.942, 4.139, 17.319], [10.016, 0.173, 18.938], [1.144, 0.47, 17.686], [8.228, 1.485, 20.779], [9.476, 1.984, 14.647], [9.527, 9.15, 22.884], [10.138, 7.578, 19.375], [3.697, 5.435, 19.287], [5.281, 5.273, 17.561], [9.294, 2.202, 19.205], [7.994, 8.128, 23.655], [8.28, 6.252, 21.118], [9.143, 5.179, 22.642], [5.66, 2.026, 21.655], [3.602, 2.157, 18.808], [2.684, 2.186, 22.006], [4.863, 5.466, 21.234], [2.2, 9.229, 17.793], [2.299, 5.092, 22.486], [2.948, 0.068, 23.248], [8.452, 9.083, 21.173], [6.355, 3.948, 21.5], [2.431, 3.709, 19.744], [3.19, 9.426, 20.953], [2.385, 6.688, 20.089], [10.226, 6.839, 23.128], [4.142, 9.006, 22.718], [8.511, 5.814, 15.823], [6.256, 0.261, 17.577], [4.6, 3.727, 23.563], [5.461, 0.087, 23.208], [7.988, 3.366, 22.547], [5.249, 8.995, 17.182], [2.544, 5.228, 17.649], [9.264, 5.822, 19.3], [4.956, 3.59, 19.562], [9.354, 1.871, 22.425], [7.756, 7.118, 18.506], [0.175, 0.422, 23.036], [1.328, 4.575, 15.337], [6.443, 3.591, 18.052], [6.797, 0.186, 21.582], [8.891, 0.883, 16.255], [10.234, 3.97, 19.048], [2.846, 7.42, 22.944], [1.656, 0.29, 21.515], [5.181, 2.177, 17.356], [1.263, 6.897, 21.737], [5.768, 8.84, 21.315], [0.224, 1.961, 20.9], [0.025, 5.258, 21.081], [0.805, 8.866, 21.851], [4.569, 0.353, 18.924], [7.845, 4.372, 16.966], [7.758, 1.815, 17.919], [0.128, 10.333, 16.111], [6.902, 6.967, 15.714], [6.99, 0.639, 15.654], [1.37, 2.237, 14.552], [0.535, 5.726, 13.809], [8.605, 10.405, 11.694], [0.475, 3.815, 11.103], [3.735, 4.791, 15.823], [6.029, 7.169, 17.515], [0.714, 7.71, 16.876], [6.839, 9.059, 14.809], [7.072, 4.747, 12.274], [3.124, 5.276, 12.557]]}, "structure_after_r2SCAN": {"cell_angstrom": [10.5, 10.5, 29.0], "elements": "O O O Si O O Si Si O O O O O O Si O O Si Si O O O Si O O Si Si Si Si O O O Si Si O O O O O O O O O Si O Si O O O O O O Si Si Si O Si O Si O Si O O Si O Si Si O O O O O O O Hf Hf O O O Hf O O O Hf O Hf Hf O O O O Hf O Hf O O Hf O Hf O Hf O O Hf O Hf O O O O O O Hf O O O O Hf Hf Hf O O O O O Hf O Hf O O O Hf Hf Hf O O Hf O Hf O O O O O O O O O O Na Sn O Na Na Sn Na Na Na O", "tags": "010101000100110001111001111100000010100001110011001100111000000011110011212111122111122221111111211112222122122221112211222111121211211221221121111111111111111", "positions_angstrom": [[1.491, 1.993, 8.967], [2.57, 3.867, 10.526], [9.067, 2.102, 5.461], [4.866, 9.04, 11.866], [9.126, 8.83, 7.619], [5.232, 4.086, 11.328], [10.117, 4.784, 8.343], [3.852, 3.66, 6.63], [1.049, 8.034, 7.686], [4.812, 8.745, 10.284], [8.272, 7.332, 5.618], [5.706, 0.946, 8.188], [7.505, 1.884, 10.124], [0.265, 10.142, 9.217], [5.2, 6.271, 7.245], [8.322, 10.027, 5.424], [3.523, 3.583, 8.19], [0.784, 0.937, 10.006], [3.748, 3.965, 11.737], [8.245, 4.717, 14.243], [6.447, 9.126, 12.2], [2.605, 4.09, 5.718], [10.39, 8.672, 8.621], [1.801, 0.618, 11.245], [0.07, 3.873, 13.392], [8.593, 1.57, 11.307], [7.646, 9.243, 11.089], [9.054, 3.387, 13.797], [1.323, 4.971, 6.092], [8.034, 4.657, 5.815], [4.728, 7.453, 6.239], [4.507, 6.543, 8.692], [7.152, 0.854, 8.939], [3.943, 8.838, 6.535], [2.785, 7.237, 10.533], [4.949, 4.838, 6.54], [9.771, 5.158, 9.894], [9.481, 3.463, 7.639], [6.614, 1.457, 5.742], [8.233, 0.871, 7.72], [0.058, 4.29, 5.353], [7.232, 9.867, 9.644], [3.345, 2.509, 12.521], [3.825, 7.84, 9.385], [1.112, 4.947, 7.72], [1.286, 8.006, 6.073], [8.177, 7.694, 10.88], [3.835, 1.644, 10.093], [4.82, 10.1, 6.108], [6.773, 6.34, 7.506], [8.37, 2.726, 12.408], [10.43, 7.694, 9.885], [9.26, 3.594, 6.022], [5.319, 1.043, 6.598], [2.883, 2.763, 9.378], [1.642, 7.159, 13.101], [3.318, 1.174, 11.578], [9.29, 6.03, 7.704], [9.034, 8.709, 5.994], [0.013, 8.662, 5.345], [8.076, 6.075, 6.622], [2.578, 8.879, 5.684], [1.52, 6.485, 5.596], [8.101, 0.973, 6.097], [4.166, 7.824, 12.668], [2.912, 6.874, 12.174], [9.519, 6.686, 10.736], [9.826, 6.119, 12.157], [3.565, 8.89, 8.114], [4.25, 2.17, 6.202], [4.177, 10.469, 12.21], [10.074, 1.805, 10.661], [6.563, 5.964, 23.259], [9.643, 6.162, 17.461], [3.85, 6.201, 23.359], [3.368, 9.486, 19.381], [9.97, 2.69, 17.594], [1.814, 1.407, 19.884], [9.7, 7.115, 14.895], [3.967, 2.298, 23.399], [7.874, 0.849, 23.401], [2.014, 2.702, 17.55], [7.316, 4.5, 20.024], [8.371, 9.547, 19.396], [4.401, 7.768, 19.243], [6.632, 7.891, 22.573], [1.068, 4.157, 21.79], [4.929, 7.914, 23.792], [10.148, 4.081, 23.378], [6.659, 10.654, 19.722], [7.892, 10.083, 17.498], [0.618, 4.617, 17.606], [9.688, 0.692, 19.253], [0.842, 0.947, 18.056], [7.908, 2.017, 21.089], [9.171, 2.202, 14.835], [9.225, 9.671, 23.194], [9.843, 8.092, 19.648], [3.408, 5.946, 19.578], [5.021, 5.749, 17.848], [8.98, 2.735, 19.526], [7.691, 8.649, 23.966], [7.978, 6.774, 21.428], [8.841, 5.701, 22.953], [5.358, 2.548, 21.966], [3.305, 2.658, 19.135], [2.381, 2.707, 22.317], [4.561, 5.988, 21.544], [1.877, 9.704, 18.146], [1.996, 5.613, 22.796], [2.645, 0.59, 23.558], [8.15, 9.604, 21.484], [6.052, 4.469, 21.811], [2.147, 4.236, 20.069], [2.881, 9.962, 21.262], [2.149, 7.258, 20.4], [9.924, 7.361, 23.439], [3.84, 9.528, 23.028], [8.267, 6.081, 15.92], [5.92, 0.744, 17.887], [4.298, 4.248, 23.873], [5.158, 0.608, 23.519], [7.686, 3.888, 22.857], [5.046, 9.448, 17.364], [2.238, 5.69, 17.939], [8.957, 6.354, 19.627], [4.674, 4.089, 19.86], [9.052, 2.393, 22.736], [7.411, 7.632, 18.902], [-0.127, 0.943, 23.346], [1.009, 4.879, 15.61], [6.166, 4.068, 18.315], [6.494, 0.708, 21.893], [8.575, 1.359, 16.589], [9.932, 4.511, 19.32], [2.544, 7.941, 23.254], [1.354, 0.811, 21.825], [4.851, 2.686, 17.655], [0.96, 7.418, 22.047], [5.465, 9.362, 21.626], [-0.099, 2.506, 21.198], [-0.274, 5.783, 21.378], [0.502, 9.387, 22.162], [4.208, 0.8, 19.166], [7.44, 4.642, 16.951], [7.444, 2.278, 18.258], [-0.128, 10.819, 16.448], [6.783, 7.372, 16.016], [6.677, 1.146, 15.985], [0.966, 2.418, 15.155], [0.338, 5.876, 13.948], [8.561, 10.476, 11.722], [0.464, 3.916, 11.301], [3.493, 4.803, 16.259], [5.789, 7.629, 17.759], [0.29, 8.313, 16.991], [6.603, 9.518, 15.282], [6.987, 4.821, 12.269], [3.195, 5.295, 12.522]]}, "run_times": ["melt and quench of 2 cells with the learned potential PET-MAD, 64 runs (159 atoms): 3,221 to 5,228 s each on 4 vCPUs (AMD EPYC, Intel Xeon).", "r²SCAN relaxation, 124 runs (159 atoms): 97 to 925 s each on 16 vCPUs (AMD EPYC, Intel Xeon).", "HSE06 single point, 4 runs (159 atoms): 355 to 766 s each on 16 vCPUs (AMD EPYC, Intel Xeon)."]}